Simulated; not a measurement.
{"formula": "PtCuGa", "space_group": "C2/m", "property": "Bader charges", "method": {"name": "r²SCAN, with Bader's analysis of the density", "program": "our DFT code", "known_error": "In our tests on over 100 crystals, our DFT code's and VASP's mean charges of an element differed by 0.01 e in the median, and by about 0.3 e at most, in perchlorates, where our DFT code's match a calculation with all the electrons."}, "notes": ["A Bader charge is not an oxidation state: in a salt it's usually smaller, and in an alloy it also counts how the atoms share the space.", "Our own script averages the atoms' charges, and gives any maximum of the density on a bond between two like atoms of a non-metal or metalloid to those atoms.", "Electrons between the atoms, as in an electride, count as an atom's unless the density has a maximum there.", "The values leave out spin–orbit coupling."], "values": {"mean_charges_e": {"Pt": -0.81, "Cu": 0.2, "Ga": 0.61}, "mean_basin_volumes_Å3": {"Pt": 18.7, "Cu": 11.5, "Ga": 11.7}}, "structure": {"cell": {"a": 8.935, "b": 3.921, "c": 5.223, "beta": 113.76}, "sites": [["Pt", "4i", 0.1738, 0, 0.1264], ["Cu", "4i", 0.4999, 0, 0.2492], ["Ga", "4i", 0.1628, 0, 0.6082]], "relaxed_in": "r²SCAN", "starting_structure": "a calculated one from the Alexandria database"}, "ground_state": {"method": "r²SCAN", "program": "our DFT code", "energy_above_hull_meV_per_atom": 102, "magnetic_order": "none"}, "run_times": {"this_property": ["Our DFT code, r²SCAN single point with Bader charges (6 atoms, 1,080 k-points): 60 s on 4 vCPUs (Intel Xeon)."]}}